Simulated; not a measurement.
{"formula": "LiScPdSn", "space_group": "F-43m", "property": "refractive index and optical absorption", "method": {"name": "r²SCAN by independent particles, moved to HSE06's gap, without excitons, local fields, phonons or spin–orbit coupling", "program": "dft", "known_error": "In our tests on 54 crystals with direct gaps over 1.2 eV, it missed the refractive index measured below the gap by 3% on average, while Abbe numbers were about a quarter too high, and absorption near the edge was often only half the measured."}, "notes": ["The onsets share the error of HSE06's gap. In our tests on nine compounds of Pd, Pt or Ir without moments, none an oxide, fluoride or chloride, HSE06 missed the measured gap by 0.3 eV on average, either way.", "Coordinates of k are in the reciprocal axes of the conventional cell.", "The remaining notes are on the crystal's structure and ground state.", "In an intermetallic compound, boride, carbide or silicide of a transition metal, the gap in r²SCAN can be too wide as well as too narrow."], "caution": "Some of these results are doubtful; see the notes after them.", "values": {"refractive_index_at_long_wavelengths": 4.31, "electronic_permittivity": 18.6, "refractive_index_at_589_nm": 4.46, "abbe_number": null, "onset_of_direct_absorption_at_1_per_μm_eV": 1.17, "onset_above_band_gap_eV": 0.57, "onset_of_direct_absorption_at_10_per_μm_eV": 1.19, "direct_absorption_at_589_nm_per_μm": 31, "efficiency_of_an_ideal_solar_cell_0.5_μm_thick_by_direct_absorption_percent": 12.2}, "structure": {"cell": {"a": 6.494}, "sites": [["Li", "4a", 0, 0, 0], ["Sc", "4c", 0.25, 0.25, 0.25], ["Pd", "4b", 0.5, 0.5, 0.5], ["Sn", "4d", 0.75, 0.75, 0.75]], "relaxed_in": "r²SCAN", "starting_structure": "a calculated one from the Open Quantum Materials Database"}, "ground_state": {"method": "r²SCAN", "program": "dft", "energy_above_hull_meV_per_atom": 0, "magnetic_order": "none"}, "notes_on_the_results": {"notes": ["Every transition is moved up by 0.15 eV, which makes the least direct gap 1.17 eV, as in HSE06. The band gap in HSE06 is 0.60 eV, and without phonons nothing is absorbed between the two.", "The transition across r²SCAN's least direct gap, at a point near k = (0.25, 0.25, 0), is allowed: its Kane energy 2|p|²/m is 1.83 eV, as a mean over polarisations.", "Up to 8 eV, the mean ε₂, smoothed by 0.1 eV, has peaks of 16 at 1.4 eV, 25 at 2.6 eV, 22 at 4.0 eV and 4.8 at 7.5 eV.", "Light of 589 nm lies above the direct gap, so the index there is the real part of a complex one, which we haven't tested and which can change fast with the wavelength. The index rises by 0.7504 from 656 to 486 nm, for an Abbe number of 4.6, which doesn't count, since the crystal absorbs at or near those wavelengths.", "Sunlight (AM1.5G) offers 62.4 mA/cm² above the band gap of 0.60 eV, of which a film 500 nm thick on a mirror, with no reflection at its front, absorbs 41.7 by direct transitions. With only the radiative loss of a perfect absorber with that gap, a film's efficiency would be 12.2%. With so indirect a gap a real film also absorbs with a phonon's help, as silicon does, and could be far more efficient."]}, "run_times": {"this_property": ["HSE06 single point with band energies, 2 runs (4 atoms, 6×6×6 k-mesh): 10 s (bands at 1 k-point) and 19 s (bands at 2 k-points) on 16 vCPUs.", "r²SCAN single point with independent-particle optics (4 atoms, 8×8×8 k-mesh, 48 bands, k·p interpolation between the k-points): 10 s on 4 vCPUs (AMD EPYC).", "r²SCAN single point with independent-particle optics (4 atoms, 8×8×8 k-mesh, 1 k-point for the optics, 17 empty bands): 5 s on 4 vCPUs (Intel Xeon).", "Together these used 8.7 vCPU-minutes."]}}